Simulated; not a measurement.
{"formula": "CoAu3Al6", "space_group": "P3m1", "property": "Bader charges", "method": {"name": "r²SCAN, with Bader's analysis of the density", "program": "our DFT code", "known_error": "In our tests on over 100 crystals, our DFT code's and VASP's mean charges of an element differed by 0.01 e in the median, and by about 0.3 e at most, in perchlorates, where our DFT code's match a calculation with all the electrons."}, "notes": ["Sites are numbered by element in the order of the structure's list, and are given only where an element's atoms differ by 0.05 e or more.", "A Bader charge is not an oxidation state: in a salt it's usually smaller, and in an alloy it also counts how the atoms share the space.", "Our own script averages the atoms' charges, and gives any maximum of the density on a bond between two like atoms of a non-metal or metalloid to those atoms.", "Electrons between the atoms, as in an electride, count as an atom's unless the density has a maximum there.", "The values leave out spin–orbit coupling.", "The remaining notes are on the crystal's structure and ground state.", "r²SCAN puts the magnetic metals Cr, Fe and Co too low in energy beside many of their compounds, so one that has been made can seem unstable, most of all where that element is among its competing phases."], "values": {"mean_charges_e": {"Co": -2.78, "Au": -2.71, "Al": 1.82}, "charges_of_unlike_sites_e": {"Au1": -2.77, "Au2": -2.66, "Au3": -2.7, "Al1": 1.96, "Al2": 1.78, "Al3": 1.96, "Al4": 1.77, "Al5": 1.64, "Al6": 1.8}, "mean_basin_volumes_Å3": {"Co": 24.3, "Au": 31.1, "Al": 7.5}}, "structure": {"cell": {"a": 4.234, "c": 10.481}, "sites": [["Co", "1a", 0, 0, 0], ["Au", "1a", 0, 0, 0.4777], ["Au", "1b", "1/3", "2/3", 0.1561], ["Au", "1b", "1/3", "2/3", 0.6707], ["Al", "1a", 0, 0, 0.2356], ["Al", "1a", 0, 0, 0.7744], ["Al", "1b", "1/3", "2/3", 0.3968], ["Al", "1b", "1/3", "2/3", 0.9113], ["Al", "1c", "2/3", "1/3", 0.0317], ["Al", "1c", "2/3", "1/3", 0.578]], "relaxed_in": "r²SCAN", "starting_structure": "a guess, made by putting other elements into another crystal's structure, and relaxing or resizing it with learned potentials"}, "ground_state": {"method": "r²SCAN", "program": "our DFT code", "energy_above_hull_meV_per_atom": 72, "magnetic_order": "none"}, "run_times": {"this_property": ["Our DFT code, r²SCAN single point with Bader charges (10 atoms, 576 k-points): 44 s on 4 vCPUs (AMD EPYC)."]}}